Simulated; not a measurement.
{"formula": "InGeSe", "space_group": "R-3m", "property": "point defect", "of": {"defect": "Br on Se's site"}, "method": {"name": "r²SCAN+rVV10 supercell at one k-point, searched from several starting structures in PBEsol, corrected for its size, and set against HSE06's band edges", "program": "VASP 6.6.1, with our DFT code for the band edges and the permittivity, and pydefect 0.10.1 for the correction", "known_error": "Twenty donors' levels were 0.15 eV from measured ones on average, but the seven deeper than 0.1 eV were 0.4 off and the worst 1.4; formation energies were 0.5 eV off for Schottky and Frenkel pairs, nearly all in halides, and a like calculation of neutral oxygen vacancies was 0.8 eV off."}, "notes": ["Charges from +1 to −1 were calculated, in a supercell of 48 atoms whose images lie 10.6 Å apart. There, at one mean-value k-point, away from Γ, VASP relaxed eleven defect structures with PBEsol, and then, with r²SCAN+rVV10, the best at each charge that the defect held. A relaxation stops, often at its first step in the second functional, once it is predicted to gain under 4 meV more in the first or 8 meV in the second, and that gain is counted. One that runs out of steps may have up to 50 meV left. The size correction (after Kumagai and Oba) uses a static permittivity of 8.6 to 12.0 by axis, from our DFT code's perturbation theory with r²SCAN. That functional gives this crystal a direct gap of only 0.43 eV, so the permittivity is a rough one, from a coarse k-mesh that avoids the points of high symmetry.", "Br₂ is taken as no richer than at 1000 K and 1 bar, and all else is at 0 K.", "Only the nearest neighbours are listed, so longer bonds may be left out."], "caution": "The crystal's structure or ground state is in some doubt; see the notes after the results.", "values": {"host_band_gap_eV": 0.75, "stable_charges": [1, 0], "transition_levels": [{"charges": "+1/0", "above_valence_band_eV": 0.74, "below_conduction_band_eV": 0.01, "kind": "shallow donor"}], "formation_energy_with_fermi_level_at_valence_band_top_eV": {"+1": 0.23, "0": 0.96, "-1": 2.18}, "formation_energy_with_fermi_level_in_mid_gap_eV": 0.6, "growth_for_these_energies": {"favours_the_defect": "most", "chemical_potentials_from_elements_at_0_K_eV": {"Br": -1.48, "Se": -1.31}, "in_equilibrium_with": ["the phases into which the crystal would decompose, in its place", "solid InSe from the Materials Project", "solid InBr from the Materials Project"]}}, "structure": {"cell": {"a": 4.016, "c": 35.146}, "sites": [["In", "6c", 0, 0, 0.2529], ["Ge", "6c", 0, 0, 0.1784], ["Se", "6c", 0, 0, 0.3779]], "relaxed_in": "r²SCAN+rVV10", "starting_structure": "a calculated one from the Alexandria database"}, "ground_state": {"method": "r²SCAN+rVV10", "program": "our DFT code", "energy_above_hull_meV_per_atom": 6, "magnetic_order": "none"}, "notes_on_the_results": {"notes": ["Aligned by the mean electrostatic potential, HSE06's valence-band top lies 0.15 eV below r²SCAN+rVV10's, and its conduction-band bottom 0.19 eV above r²SCAN+rVV10's, whose gap is 0.41 eV with the supercell's settings. Unless it is said below, a deep level stays put while those edges move, so its depth changes by that edge's shift.", "The level (+1/0) is shallow: no deeper state of its electron was found by a search that began in PBEsol, and a hydrogen-like model with a calculated band mass of 0.086 free-electron masses binds it by roughly 0.01 eV. No negative state was found to be stable in the gap (though the crossing (+1/−1) lies only 0.23 eV inside the conduction band).", "At a charge of +1, it has 3 In at 2.80 Å, where Se had 3 In at 2.64 Å.", "At a charge of −1 it or the atoms near it can rearrange, but the best such structure that was found misses being stable by 0.47 eV where it comes nearest: it has 3 In at 2.67 to 3.13 Å, where Se had 3 In at 2.64 Å, and lies 0.7 Å off the site.", "These energies put the crystal 6 meV per atom above its competing phases of other formulas, which is within the functional's error, so it is taken as level with them, which narrows the chemical potentials' range or fixes them.", "The remaining notes are on the crystal's structure and ground state.", "In r²SCAN+rVV10, a gap as narrow as this crystal's is often half the real one, or less."]}, "run_times": {"this_property": ["Our DFT code, r²SCAN single point, 2 runs (6 atoms): 4 s (100 k-points) and 13 s (338 k-points) on 4 vCPUs.", "Our DFT code, r²SCAN single point with band energies, 3 runs (6 atoms): from 6 s (98 k-points, bands at 4 k-points) to 8 s (169 k-points, bands at 88 k-points) on 4 vCPUs, summing to 21 s.", "Our DFT code, HSE06 single point (6 atoms, 98 k-points): 21 s on 16 vCPUs (AMD EPYC).", "Our DFT code, r²SCAN DFPT permittivity and Born charges with their ground state (6 atoms, 64 k-points): 5.1 min on 4 vCPUs (AMD EPYC).", "Our DFT code, r²SCAN DFPT Γ-point phonons with their ground state (6 atoms, 64 k-points): 9.5 min on 4 vCPUs (AMD EPYC).", "pydefect, finite-size charge corrections, 10 runs: 2 to 3 s each on 4 vCPUs (Intel Xeon), summing to 21 s.", "Its runs, timed or not, include those on the perfect crystal, and any on an element, but not those behind its hull of competing phases."]}}